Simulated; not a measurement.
{"formula": "Zr4Cr", "space_group": "I4/m", "property": "orbital make-up of the electronic states", "method": {"name": "r²SCAN, with Löwdin's projections of the states", "program": "our DFT code", "known_error": "In our tests on 61 crystals, our DFT code and VASP agreed within 0.05 eV on a centre and 1 point on a share nine times in ten, but another choice of orbitals often changes a share by 10 to 60% of itself, and typically moves a centre by 0.1 eV, or by 0.3 for an early metal's d and 0.7 for a metal's p."}, "notes": ["Our DFT code projects the states on free atoms' orbitals, made orthogonal by Löwdin's method, and our own script averages over energy, so counts and shares are approximate.", "A shell's centre is the mean energy of the middle 80% of its filled states, over all its element's atoms, and its marks are the means around their 10% and 90% points. Its count includes its share of the bonds, so a formally empty shell has one too.", "Energies are from the Fermi level, and states are counted down to −17 eV. A shell may have gaps between its marks, so its centre is a mean and needn't be a level. Weight in a distant band can pull a mark far out, and the centre too.", "Densities of states are of both spins, and are converged to about 5%, except beside narrow peaks and in dips. Those at the Fermi level are averaged over about 0.1 eV, so beside a steep edge they take in its tail.", "The rest of the states lies in shells that aren't named, such as most elements' outer s, or in no orbital, as between the atoms. Most metals' empty p shells aren't projected on, so their neighbours' counts and shares take in part of that weight.", "The remaining notes are on the crystal's structure and ground state.", "r²SCAN puts the magnetic metals Cr, Fe and Co too low in energy beside many of their compounds, so one that has been made can seem unstable, most of all where that element is among its competing phases.", "r²SCAN can give a metal moments that are too large, or that the real one lacks, and can choose the wrong order."], "caution": "The crystal's structure or ground state is in some doubt; see the notes after the results.", "values": {"filled_shells": {"Zr 4d": {"electrons_per_atom": 3.1, "centre_eV": -1.44, "lower_mark_eV": -2.9, "upper_mark_eV": -0.3}, "Cr 3d": {"electrons_per_atom": 4.9, "centre_eV": -2.36, "lower_mark_eV": -3.0, "upper_mark_eV": -1.1}}, "states_at_the_fermi_level_per_eV_per_atom": 1.23, "mean_states_per_eV_per_atom_in_ranges_from_the_fermi_level": {"−1.5 to 0 eV": 1.11, "−0.3 to 0 eV": 1.23, "0 to 0.3 eV": 1.17, "0 to 1.5 eV": 1.26}, "shares_at_the_fermi_level_percent": {"Zr 4d": 76, "Cr 3d": 8, "the rest": 16}, "states_at_the_fermi_level_per_eV_per_atom_of_its_element": {"Zr 4d": 1.16, "Cr 3d": 0.52}}, "structure": {"cell": {"a": 8.009, "c": 3.386}, "sites": [["Zr", "8h", 0.2118, 0.4091, 0], ["Cr", "2a", 0, 0, 0]], "relaxed_in": "r²SCAN", "starting_structure": "a calculated one from the Alexandria database"}, "ground_state": {"method": "r²SCAN", "program": "our DFT code", "energy_above_hull_meV_per_atom": 116, "magnetic_order": "antiferromagnetic"}, "notes_on_the_results": {"notes": ["Within 1.5 eV of the Fermi level the density of states, per eV and atom and averaged over about 0.1 eV, is highest (1.50) at +0.85 eV. Within 1.5 eV of the Fermi level it is lowest (0.79) at the upper end of that range.", "The remaining notes are on the crystal's structure and ground state.", "In its magnetic order, a distortion strains the crystal by up to 1.5% and shifts atoms by up to 0.03 Å, which is averaged out in the structure that is given."]}, "run_times": {"this_property": ["Our DFT code, r²SCAN single point with density of states (10 atoms, 252 k-points, 1,584-point k-mesh for the density of states, spin-polarised): 2.0 min on 16 vCPUs (Intel Xeon)."]}}